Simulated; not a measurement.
{"formula": "CoAs2O6", "space_group": "P-31m", "property": "vacancy", "of": {"defect": "As vacancy", "charge": 0}, "method": {"name": "r²SCAN+U (U = 2.3 eV on Co) supercell, relaxed in a fixed cell", "program": "dft", "known_error": ""}, "notes": ["It is in an antiferromagnetic supercell of 126 atoms that repeats every 10.2 Å.", "In the compound the chemical potential of As is at most its element's, and wherever it is lower, the vacancy costs less by as much.", "Only the neutral defect was calculated, though in a crystal with a gap a charged one may cost less.", "The remaining notes are on the crystal's structure and ground state.", "In our tests on oxides, the gap in r²SCAN with a U missed measured ones by 0.5 eV on average, and was about as often too wide as too narrow.", "r²SCAN+U can choose the wrong magnetic order, or give one to a crystal that really has none."], "caution": "Some of these results are doubtful; see the notes after them.", "values": {"formation_energy_with_its_atom_put_in_its_element_eV": 10.3, "element_as": "black As (space group Cmce, not its usual form)", "change_of_net_moment_muB": 1.0}, "structure": {"cell": {"a": 4.789, "c": 4.503}, "sites": [["Co", "1a", 0, 0, 0], ["As", "2d", "1/3", "2/3", 0.5], ["O", "6k", 0.3638, 0, 0.276]], "relaxed_in": "r²SCAN+U (U = 2.3 eV on Co)", "starting_structure": "a calculated one from the Materials Project"}, "ground_state": {"method": "r²SCAN+U", "program": "dft", "energy_above_hull_meV_per_atom": 0, "magnetic_order": "antiferromagnetic"}, "notes_on_the_results": {"notes": ["Those differ slightly, which adds to the error of any difference between the runs, and can by itself fail a check.", "Relaxing moves the nearest atoms: 6 O by between 0.73 Å inwards and 0.14 Å outwards. That counts only the distance from the site, and the whole move is up to 1.60 Å. The distances that shorten by 0.4 Å or more, to under 3.6 Å, are 2 O–O from 2.65 to 1.36 Å, 1 Co–O from 4.38 to 3.04 Å, 1 As–O from 4.24 to 2.94 Å, 1 As–O from 3.81 to 3.40 Å, 1 O–O from 3.65 to 2.69 Å, 1 O–O from 3.93 to 2.82 Å and 1 more, which may include new bonds.", "The crystal's gap in r²SCAN+U is 3.16 eV, and the vacancy leaves 7.0 electrons in it, about 0.5 eV above the valence band, and 1.0 empty states in it, about 1.2 eV above the valence band. Further filled levels lie up to about 0.2 eV above the valence band.", "If As's charge in the crystal is +5, as was assumed, its vacancy leaves five holes. A U can hold them on single atoms, so relaxations were started with them on chosen atoms, and with none chosen. In the lowest, no single atom with a U takes up much of them. Every start ended in that state. No start put a lone hole on a single anion. Other placements may be lower.", "A learned potential (PET-OMat) gave DFT its first guess. It also pushed the atoms around this vacancy to look for other minima, and the lowest that it reached in that way led DFT to a higher form. Four further starting structures for DFT had a new bond or two between the vacancy's anions, or one anion moved into the empty site. One of the second kind gave the lowest form. Also relaxed: the same site from its first guess, 0.08 eV higher, or less, since a start of its electrons didn't finish (its largest move is O's 0.26 Å and its highest filled level lies about 0.3 eV above the valence band); the same site from a pushed guess, 0.17 eV higher (its largest move is O's 0.61 Å, its shortest new contact is O–O at 1.49 Å and its highest filled level lies about 0.6 eV above the valence band); the same site from a starting structure with bonded anions, 0.24 eV higher (its largest move is O's 0.26 Å); the same site from a starting structure with bonded anions, 0.33 eV higher; the same site from a starting structure with bonded anions, 1.07 eV higher."]}, "run_times": {"this_property": ["The learned potential PET-OMat, relaxations of a supercell with a vacancy (125 atoms, 1 defect position): 2.0 min on 16 vCPUs (AMD EPYC).", "r²SCAN+U relaxation in a fixed cell (125 atoms, 8 k-points, spin-polarised, 10 steps): 2.5 h on 16 vCPUs (Intel Xeon).", "r²SCAN+U relaxation in a fixed cell, 19 runs (8 k-points, spin-polarised): from 4.9 min (126 atoms, 5 steps) to 53 min (125 atoms, 45 steps) on 16 vCPUs (Intel Xeon), summing to 5.9 h.", "r²SCAN+U single point, 2 runs (18 atoms, spin-polarised): 22 s (56 k-points) and 33 s (84 k-points) on 4 vCPUs (Intel Xeon 6975P-C).", "r²SCAN+U single point, 2 runs (125 atoms, 12 k-points, spin-polarised): 4.3 to 5.4 min each on 16 vCPUs (Intel Xeon).", "r²SCAN+U relaxation in a fixed cell, with its SCF unconverged (125 atoms, 8 k-points, spin-polarised, 1 step): 62 min on 16 vCPUs (Intel Xeon).", "Together these used 154 vCPU-hours.", "Its runs, timed or not, include those on the perfect crystal, but not any shared ones behind its element's energy."]}}